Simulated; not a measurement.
{"formula": "Y3HfAs4", "space_group": "Cmmm", "property": "plasma frequency and Fermi velocity", "method": {"name": "r²SCAN", "program": "The DFT code and BoltzTraP2 26.3.1", "known_error": "In our tests on 28 metals, its plasma frequencies missed the measured ones by 13% in the median and were mostly too high, most of all in the magnets Fe and FeSn, at 1.7 and 2.6 times the measured."}, "notes": ["BoltzTraP2 interpolated the bands from 480 irreducible k-points. The sums over the Fermi surface are at 300 K, without spin–orbit coupling. The plasma frequency is Drude's, unscreened. All electrons are taken to have one mean free path λ, which isn't calculated. Correlations that make electrons heavier are left out."], "structure": {"cell": {"a": 8.079, "b": 11.387, "c": 4.027}, "sites": [["Y", "2a", 0, 0, 0], ["Y", "4f", 0.25, 0.25, 0.5], ["Hf", "2b", 0.5, 0, 0], ["As", "4h", 0.2631, 0, 0.5], ["As", "4i", 0, 0.257, 0]], "relaxed_in": "r²SCAN", "starting_structure": "a calculated one from the Alexandria database"}, "values": {"plasma_frequency_eV": 4.0, "rms_fermi_velocity_1e5_m_per_s": 8.15, "resistivity_times_mean_free_path_1e-16_ohm_m2": 25.3, "lowest_plasma_frequency_eV": 3.94, "highest_plasma_frequency_eV": 4.07, "resistivity_times_mean_free_path_along_best_axis_1e-16_ohm_m2": 24.6, "resistivity_times_mean_free_path_along_worst_axis_1e-16_ohm_m2": 25.8}, "ground_state": {"method": "r²SCAN", "program": "dft", "energy_above_hull_meV_per_atom": 12, "magnetic_order": "none"}, "notes_on_the_results": {"notes": ["The plasma frequency is 4.07 eV along c, 3.98 along b and 3.94 along a, with a root mean square of 4.00. On their own k-mesh, these sums have 0.21 states per eV and atom at the Fermi level.", "The resistivity times λ is 24.6 × 10⁻¹⁶ Ω m² along c, 25.5 along a and 25.8 along b, with a harmonic mean of 25.3."]}, "run_times": {"this_property": ["r²SCAN single point with band energies (8 atoms, 240 k-points, bands at 74 k-points): 21 s on 4 vCPUs (AMD EPYC).", "r²SCAN single point with band energies, 4 runs (8 atoms, 240 k-points): from 11 s (bands at 480 k-points) to 14 s (bands at 320 k-points) on 16 vCPUs (AMD EPYC), summing to 52 s.", "BoltzTraP2, band interpolation and Boltzmann transport, 3 runs (8 atoms, 4 bands): from 5 s (74 irreducible k-points) to 6 s (480 irreducible k-points) on 4 vCPUs (AMD EPYC), summing to 16 s.", "Together these used 16 vCPU-minutes."]}}